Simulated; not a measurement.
{"formula": "Pb4SeBr6", "space_group": "Imm2", "property": "phonon spectrum", "method": {"name": "harmonic phonons by finite displacements in r²SCAN+rVV10", "program": "Our DFT code for the forces and phonopy 4.13 for the interpolation, with our own scripts for the force constants and sums", "known_error": "In our tests of r²SCAN, 11 of 136 crystals with a measured structure had an imaginary mode, and in 7 crystals whose lowest mode was at 20i to 73i cm⁻¹, VASP's lay within 9 cm⁻¹ of it."}, "notes": ["The force constants are from frozen waves at 5 distinct wavevectors, on a superlattice that is at least 8 Å across.", "The LO–TO splitting is from Born charges and ε∞ found by perturbation theory in our DFT code with r²SCAN.", "The optical frequencies at Γ are without the shift of the longitudinal modes.", "The zone's boundary is listed only where a wave doubles the cell.", "The dispersion's lines are in the reciprocal axes of the conventional cell, and run from Γ up to the wave that doubles the primitive cell. A point with * is interpolated, which is least sure for the lowest branches, and can make a real mode imaginary. At ζ = 0 the longitudinal modes have their shift for that direction. On a superlattice under 10 Å across, a low mode with * can be off by half or more, as one was in our test of HfVGe. A mode with * that lies below the lowest calculated one may be the interpolation's own error.", "A negative frequency is an imaginary one.", "Wavevectors q are in the reciprocal axes of the conventional cell. After ≡ comes the shortest equivalent one.", "The vibrations are calculated without spin–orbit coupling, which can shift them with such heavy atoms.", "The remaining notes are on the crystal's structure and ground state.", "Without spin–orbit coupling, the gap in r²SCAN+rVV10 of a halide of Tl or Pb is typically about 10% too narrow.", "With spin–orbit coupling a gap in r²SCAN+rVV10 is usually too narrow, so it needn't be nearer the real one than the gap without."], "caution": "Some of these results are doubtful; see the notes after them.", "values": {"has_imaginary_modes": true, "most_imaginary_frequency_cm-1": -30, "most_imaginary_at": "q = (1/2, 0, 1/2)", "highest_frequency_cm-1": 203, "optical_frequencies_at_gamma_cm-1": [-28, 26, 31, 32, 34, 34, 37, 58, 58, 60, 66, 73, 77, 80, 86, 88, 91, 95, 99, 100, 105, 105, 108, 114, 117, 121, 140, 141, 145, 190], "highest_longitudinal_frequency_at_gamma_cm-1": 203, "frequencies_at_zone_boundary_cm-1": {"q = (1/2, 0, 1/2)": [-30, 17, 22, 32, 36, 40, 46, 47, 52, 53, 66, 67, 68, 71, 74, 76, 78, 85, 86, 89, 94, 95, 96, 100, 109, 110, 114, 122, 125, 127, 132, 160, 170], "q = (1/2, 1/2, 0)": [-30, 21, 25, 31, 37, 41, 48, 49, 50, 54, 66, 67, 70, 71, 72, 78, 79, 84, 88, 89, 91, 95, 97, 98, 106, 106, 108, 123, 126, 129, 134, 160, 173], "q = (0, 1/2, 1/2)": [-25, 22, 23, 24, 25, 29, 34, 35, 40, 50, 60, 61, 65, 68, 69, 72, 81, 83, 88, 88, 98, 98, 105, 105, 109, 109, 114, 120, 129, 144, 145, 145, 200], "q = (0, 0, 1) ≡ (0, 1, 0)": [-21, 19, 21, 24, 25, 28, 34, 37, 46, 52, 57, 60, 63, 66, 70, 78, 82, 83, 84, 90, 96, 98, 102, 105, 107, 111, 114, 124, 137, 145, 145, 146, 191]}, "dispersion_cm-1": {"(ζ, 0, 0)": {"ζ = 0": [-28, 0, 0, 0, 26, 31, 32, 34, 36, 37, 58, 61, 65, 73, 77, 80, 86, 88, 90, 95, 99, 100, 105, 105, 107, 114, 117, 121, 121, 140, 141, 163, 190], "ζ = 1/2*": [-30, 20, 27, 31, 38, 40, 46, 48, 52, 54, 66, 67, 69, 71, 74, 76, 78, 86, 88, 89, 94, 94, 95, 96, 106, 108, 109, 122, 126, 128, 134, 160, 173], "ζ = 2/3*": [-33, 23, 27, 29, 38, 44, 48, 49, 52, 57, 62, 62, 71, 71, 74, 76, 83, 85, 86, 88, 92, 94, 96, 99, 105, 109, 112, 123, 124, 131, 135, 160, 177], "ζ = 1": [-21, 19, 21, 24, 25, 28, 34, 37, 46, 52, 57, 60, 63, 66, 70, 78, 82, 83, 84, 90, 96, 98, 102, 105, 107, 111, 114, 124, 137, 145, 145, 146, 191]}, "(0, ζ, 0)": {"ζ = 0": [0, 0, 0, 5, 26, 31, 32, 34, 34, 38, 58, 58, 61, 66, 77, 80, 84, 88, 91, 95, 96, 100, 104, 105, 108, 114, 117, 121, 136, 141, 145, 146, 190], "ζ = 1/2*": [-16, 12, 16, 24, 25, 30, 30, 34, 36, 49, 58, 58, 60, 63, 77, 77, 82, 85, 87, 94, 97, 97, 103, 107, 110, 111, 114, 123, 137, 142, 145, 147, 191], "ζ = 1": [-21, 19, 21, 24, 25, 28, 34, 37, 46, 52, 57, 60, 63, 66, 70, 78, 82, 83, 84, 90, 96, 98, 102, 105, 107, 111, 114, 124, 137, 145, 145, 146, 191]}, "(0, 0, ζ)": {"ζ = 0": [-28, 0, 0, 0, 26, 31, 32, 34, 34, 37, 58, 61, 65, 73, 76, 77, 84, 86, 91, 94, 95, 99, 105, 105, 107, 108, 115, 121, 127, 140, 141, 145, 203], "ζ = 1/12*": [-28, 4, 5, 7, 26, 31, 32, 34, 36, 37, 58, 61, 65, 74, 76, 76, 84, 86, 91, 94, 95, 98, 105, 105, 108, 108, 115, 121, 128, 140, 141, 145, 203], "ζ = 1/2*": [-26, 20, 26, 26, 27, 29, 32, 35, 39, 52, 60, 63, 66, 67, 68, 71, 81, 82, 88, 94, 95, 99, 101, 104, 106, 109, 116, 121, 128, 144, 145, 145, 200], "ζ = 1": [-21, 19, 21, 24, 25, 28, 34, 37, 46, 52, 57, 60, 63, 66, 70, 78, 82, 83, 84, 90, 96, 98, 102, 105, 107, 111, 114, 124, 137, 145, 145, 146, 191]}}, "density_of_states": {"bin_width_cm-1": 20, "percent_of_modes": [3, 13, 13, 17, 21, 12, 10, 3, 3, 2, 0], "percent_imaginary": 3.0}, "mean_frequency_cm-1": null, "zero_point_energy_meV_per_atom": null, "vibrational_entropy_J_per_K_mol_atoms": null, "isochoric_heat_capacity_J_per_K_mol_atoms": null}, "structure": {"cell": {"a": 4.332, "b": 15.765, "c": 9.859}, "sites": [["Pb", "2a", 0, 0, 0], ["Pb", "2b", 0, 0.5, 0.0315], ["Pb", "4d", 0, 0.2452, 0.7776], ["Se", "2a", 0, 0, 0.7147], ["Br", "4d", 0, 0.1189, 0.2949], ["Br", "4d", 0, 0.3102, 0.078], ["Br", "4d", 0, 0.3629, 0.4687]], "relaxed_in": "r²SCAN+rVV10", "starting_structure": "a calculated one from the Materials Project"}, "ground_state": {"method": "r²SCAN+rVV10", "program": "our DFT code", "energy_above_hull_meV_per_atom": 28, "magnetic_order": "none"}, "notes_on_the_results": {"notes": ["There are imaginary modes at 5 of the 5 wavevectors that were calculated. The lowest calculated mode is 30i cm⁻¹ at q = (1/2, 0, 1/2). It has 54% of its kinetic energy on Pb and 37% on Se, and moves the atoms mostly along b. Se moves furthest. So the crystal would distort at 0 K, unless zero-point motion prevents it. Heat can make such a structure stable, which harmonic phonons can't show.", "The sums over the modes don't count as values, since they need every mode to be real. With every imaginary mode, which is 3.0% of all, taken as a real one of the same size, the sums over the zone give a mean frequency of 81 cm⁻¹, a zero-point energy of 15.2 meV per atom, and at 298 K an entropy of 52.1 and a heat capacity of 24.6 J/(K·mol of atoms). The lowest gap in the spectrum runs from 163 to 170 cm⁻¹."]}, "run_times": {"this_property": ["Our DFT code, r²SCAN+rVV10 single point (11 atoms, 96 k-points): 23 s on 4 vCPUs (AMD EPYC).", "Our DFT code, r²SCAN+rVV10 single point, 90 runs: from 11 s (11 atoms, 96 k-points) to 33 s (22 atoms, 48 k-points) on 16 vCPUs, summing to 32 min.", "Our DFT code, r²SCAN DFPT permittivity and Born charges with their ground state (11 atoms, 60 k-points, further k-points of its own for the field's response): 33 s on 16 vCPUs (AMD EPYC).", "phonopy, phonon spectrum and thermal properties from given force constants (11 atoms): 3 s on 4 vCPUs (AMD EPYC).", "phonopy, phonon density of states from given force constants (11 atoms): 2 s on 4 vCPUs (AMD EPYC).", "phonopy, phonon dispersion from given force constants (11 atoms): 1 s on 4 vCPUs (AMD EPYC).", "Together these used 8.7 vCPU-hours."]}}